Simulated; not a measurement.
{"formula": "Sc3ZrFe", "space_group": "Pnma", "property": "altermagnetism and spin splitting", "method": {"name": "r²SCAN", "program": "The DFT code and BoltzTraP2 26.3.1", "known_error": "Its classing of a given order agreed with a second analysis for all 137 antiferromagnets in our tests, and r²SCAN overstated the largest splitting by 40% in the one metal that we set against photoemission (Yang et al., arXiv:2405.12575)."}, "notes": ["In the calculated order, spins are opposed in all of the Fe–Fe pairs at 4.54 Å and in none at 4.94 Å. The real crystal's pattern can be another.", "The remaining notes are on the crystal's structure and ground state.", "r²SCAN puts the magnetic metals Cr, Fe and Co too low in energy beside many of their compounds, so one that has been made can seem unstable, most of all where that element is among its competing phases.", "r²SCAN can give a metal moments that are too large, or that the real one lacks, and can choose the wrong order."], "structure": {"cell": {"a": 5.762, "b": 9.071, "c": 8.026}, "sites": [["Sc", "4c", 0.2086, 0.25, 0.0388], ["Sc", "8d", 0.1191, 0.0297, 0.3345], ["Zr", "4c", 0.2321, 0.25, 0.6379], ["Fe", "4a", 0, 0, 0]], "relaxed_in": "r²SCAN", "starting_structure": "a calculated one from the Alexandria database"}, "values": {"is_altermagnet": true, "largest_spin_moment_within_a_sphere_μB": 1.19, "wave_type": "d", "mean_splitting_in_the_top_1_eV_of_filled_states_eV": 0.024, "mean_splitting_in_the_bottom_1_eV_of_empty_states_eV": 0.031, "largest_splitting_in_those_filled_states_eV": 0.164, "largest_spin_polarisation_of_a_current_percent": 13, "is_clearly_below_other_sorts_of_order": null, "best_other_order_less_best_altermagnet_meV_per_magnetic_atom": 4.4}, "ground_state": {"method": "r²SCAN", "program": "dft", "energy_above_hull_meV_per_atom": 169, "magnetic_order": "antiferromagnetic"}, "notes_on_the_results": {"notes": ["It is an altermagnet, of d-wave type. No translation or inversion takes one spin's atoms to the other's, but a twofold screw rotation does. So the two spins' bands are split, with a sign that changes across two surfaces through Γ. Of the orders that were searched, the best that isn't an altermagnet lies 4.4 meV per Fe higher. That compares the best order of each sort on the structure and k-points of the search's rougher runs, and so leaves out what each gains by relaxing. An order that alternates from cell to cell is no altermagnet. For each of the 7 distinct ways to double the cell, the one that is most like this order was also run, with no atom moved from this order's own relaxed structure. The lowest of those, which alternates across the (101) planes, lies 8.5 meV per Fe higher. The energy that is given for the best other order counts the lowest of the doubled cells too.", "The splittings leave out spin–orbit coupling, and are between each band and the same band of the other spin at its k-point. A mean splitting is over a mesh of 251 k-points that is skewed to keep off the planes where symmetry allows no splitting. The largest splitting found in the top 1 eV of the filled states is 0.16 eV, between −0.44 and −0.27 eV from the Fermi level, at a point near k = (0.21, 0.23, 0.01). Bands are paired in order of energy, which understates a splitting where they cross. By BoltzTraP2, at 300 K and with one relaxation time for both spins, a current is polarised by up to 13%, one way along [3 1 0] and the other way along [3 −1 0]. Here k is in the reciprocal axes of the conventional cell."]}, "run_times": {"this_property": ["r²SCAN single point with band energies (20 atoms, 210 k-points, bands at 125 k-points, spin-polarised): 2.4 min on 16 vCPUs (Intel Xeon).", "BoltzTraP2, band interpolation and Boltzmann transport for one spin (20 atoms, 16 bands, 144 irreducible k-points): 2 s on 16 vCPUs (AMD EPYC).", "r²SCAN single point, 8 runs (spin-polarised): from 48 s (20 atoms, 96 k-points) to 3.6 min (40 atoms, 48 k-points) on 16 vCPUs (Intel Xeon), summing to 21 min.", "Together these used 6.1 vCPU-hours."]}}